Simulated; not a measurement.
{"material": "amorphous C₅₃Si₂₅H₁₆N₆ at 2.309 g/cm³", "family": "covalent amorphous films", "design": {"base": "C", "second": "Si", "second_percent": 25, "third": "H", "third_percent": 16, "fourth": "N", "fourth_percent": 6, "packing": 86}, "nominal_atomic_percent": {"C": 53.0, "H": 16.0, "N": 6.0, "Si": 25.0}, "method": "One cell of this glass, which learned potentials quenched from the melt and DFT then relaxed. One cell's values scatter about the glass's. Springs hindered gas molecules from forming while it was hot, and where there is Si they also hinder any O from bonding to C or H. The density is an input. So fast a quench leaves far more dangling bonds than a real film has, and the composition may really crystallise or unmix. VASP then calculated the cells in r²SCAN+rVV10 at one k-point, without spin. A cell counts as relaxed if no force is over 0.15 eV/Å. A learned potential proposes how the ions follow a strain or a field, and directions in which it slides are pinned. That can leave one cell's modulus a fifth too high. The moduli are Voigt's averages, an upper bound. Neighbours are counted within 0.4 Å of the sum of their covalent radii but not across four-membered rings, and their means are over the atoms other than hydrogen. The mean bond length averages each kind of bond's median, and leaves out bonds to hydrogen. The formation energy is from the elements' crystals and molecules, whose runs had their own cutoff and k-meshes, with no correction. The electrons' responses are plain r²SCAN's. The spectrum is of independent electrons on a finer mesh, with the empty bands raised by HSE06's shift. The index is at 633 nm, from ε∞ in a finite field, with that spectrum's dispersion. A defect's absorption can pull a cell's index below √ε∞.", "check_against_measurements": {"summary": "Against measurements on deposited films, at their measured densities, this method's mean error, and its root-mean-square error in a change, were: Young's modulus 15% high and 31% (9 cases, and 4 with no value); index 31% high and 76% (10 cases, and 7 with no value); dielectric constant κ 4% low and 23% (13 cases, and 1 with no value). Over amorphous materials of all sorts, they were 1% high and 2% for 50 bond lengths, and 1% high and 13% for 53 coordination numbers. The index did no better than predicting no change. No formation energy or thermal conductivity was compared.", "properties": {"Young's modulus": {"bar": "missed, with an error in a change of 31%, against a bar of 22% and 143% for predicting no change", "least_change_taken_as_resolved": "37%"}, "dielectric constant κ": {"bar": "missed, with an error in a change of 23%, against a bar of 15% and 40% for predicting no change", "least_change_taken_as_resolved": "27%"}, "mean bond length": {"bar": "missed, with an error in a change of 2.7% among films, against a bar of 2% and 22% for predicting no change", "least_change_taken_as_resolved": "4%"}, "mean coordination number": {"bar": "missed, with an error in a change of 13% (15% among films), against a bar of 10% and 69% for predicting no change", "least_change_taken_as_resolved": "17%"}}, "failed": {"refractive index": "an error in a change of 76%, against a bar of 3.5% and 18% for predicting no change"}}, "atoms_in_the_cell": {"C": 58, "H": 17, "N": 7, "Si": 27}, "density_g_per_cm3": 2.309, "youngs_modulus_gpa": 183.263, "mean_coordination": 3.467, "mean_bond_length_angstrom": 1.732, "formation_energy_ev_per_atom": 0.216, "pressure_gpa": -2.398, "bulk_modulus_gpa": 118.836, "shear_modulus_gpa": 73.72, "failures": [], "structure_from_the_learned_potential": {"cubic_cell_side_angstrom": 10.413, "positions_angstrom": {"C": [[3.77, 0.748, 2.117], [3.944, 1.659, 3.373], [3.86, 6.185, 6.191], [8.775, 2.635, 6.076], [6.355, 2.805, 1.916], [8.812, 4.332, 9.389], [8.573, 9.992, 8.452], [1.071, 1.242, 9.312], [7.6, 3.524, 9.175], [0.121, 5.127, 2.495], [1.203, 4.782, 5.084], [0.879, 0.139, 10.124], [8.189, 8.043, 7.034], [2.494, 1.488, 9.241], [3.268, 7.583, 10.335], [1.995, 8.469, 0.1], [4.869, 9.741, 6.08], [4.964, 1.619, 7.006], [10.071, 4.001, 8.917], [8.901, 0.12, 9.749], [8.125, 2.607, 3.608], [0.379, 7.601, 4.335], [8.216, 8.636, 8.313], [7.655, 4.953, 1.81], [8.679, 10.179, 3.637], [7.266, 1.987, 2.691], [4.789, 10.285, 4.803], [10.255, 2.605, 1.832], [4.795, 9.874, 8.556], [10.068, 9.918, 0.054], [0.892, 8.004, 1.174], [4.667, 3.465, 5.274], [2.182, 10.038, 0.264], [4.7, 0.242, 9.887], [8.484, 10.191, 6.025], [5.596, 5.548, 9.365], [4.896, 0.158, 7.282], [1.714, 10.032, 2.98], [9.032, 1.808, 7.215], [8.547, 0.548, 4.847], [1.251, 8.716, 6.435], [3.188, 0.444, 9.857], [1.139, 7.617, 5.687], [4.637, 8.356, 5.992], [1.668, 3.526, 4.397], [8.402, 8.776, 5.885], [5.887, 6.919, 9.272], [8.641, 1.493, 10.012], [2.343, 0.303, 1.746], [8.651, 0.416, 7.26], [6.444, 4.152, 1.573], [4.58, 1.203, 4.573], [4.994, 2.666, 8.083], [4.245, 7.44, 6.945], [7.436, 2.212, 9.569], [4.81, 2.12, 5.678], [10.03, 8.812, 0.903], [8.504, 1.95, 4.846]], "H": [[8.963, 1.804, 0.581], [10.109, 1.552, 2.018], [9.379, 0.268, 2.965], [2.193, 0.017, 3.877], [1.781, 1.223, 1.597], [7.998, 6.982, 6.966], [2.336, 3.493, 1.713], [4.631, 9.592, 3.989], [3.737, 4.567, 3.013], [0.672, 10.339, 3.042], [1.459, 8.394, 9.559], [1.409, 2.576, 4.878], [1.8, 8.731, 7.37], [0.805, 9.661, 6.14], [9.298, 5.232, 6.997], [5.378, 6.776, 1.582], [0.122, 2.752, 0.787]], "N": [[2.558, 4.526, 9.166], [8.609, 5.474, 4.597], [4.47, 3.071, 0.124], [8.115, 7.57, 2.914], [6.74, 4.833, 6.665], [3.354, 7.547, 3.09], [5.82, 6.119, 4.249]], "Si": [[10.002, 2.192, 8.743], [4.478, 8.01, 8.747], [7.412, 6.072, 3.428], [1.146, 3.618, 2.609], [7.53, 7.61, 9.747], [4.271, 7.785, 1.552], [1.074, 5.156, 8.511], [10.364, 5.776, 4.178], [1.972, 5.936, 6.192], [5.005, 4.765, 0.511], [3.486, 3.429, 3.938], [9.015, 8.417, 4.166], [2.799, 5.694, 0.1], [0.474, 6.125, 0.941], [5.627, 1.853, 9.605], [5.087, 10.005, 1.394], [8.62, 5.742, 0.202], [3.407, 3.053, 9.058], [7.225, 0.109, 2.387], [9.037, 3.873, 2.505], [8.229, 8.558, 1.412], [6.18, 4.226, 8.178], [1.636, 8.182, 2.983], [8.384, 4.557, 6.087], [5.346, 5.058, 5.645], [4.383, 7.156, 4.529], [4.647, 2.249, 1.654]]}}, "structure_relaxed_by_dft": {"cubic_cell_side_angstrom": 10.413, "positions_angstrom": {"C": [[3.767, 0.749, 2.107], [3.972, 1.674, 3.355], [3.845, 6.176, 6.242], [8.803, 2.63, 6.053], [6.412, 2.817, 1.878], [8.818, 4.305, 9.417], [8.569, 9.989, 8.432], [1.066, 1.223, 9.287], [7.611, 3.49, 9.169], [0.128, 5.112, 2.473], [1.196, 4.813, 5.088], [0.876, 0.122, 10.115], [8.176, 8.03, 7.024], [2.486, 1.468, 9.213], [3.262, 7.578, 10.382], [1.992, 8.467, 0.115], [4.874, 9.737, 6.081], [4.959, 1.606, 7.013], [10.08, 4.01, 8.938], [8.916, 0.12, 9.736], [8.167, 2.604, 3.58], [0.382, 7.612, 4.332], [8.233, 8.625, 8.309], [7.653, 4.979, 1.802], [8.657, 10.172, 3.622], [7.326, 1.979, 2.622], [4.833, 10.28, 4.792], [10.265, 2.58, 1.822], [4.778, 9.871, 8.566], [10.074, 9.912, 0.057], [0.89, 8.0, 1.187], [4.683, 3.453, 5.276], [2.18, 10.028, 0.27], [4.699, 0.228, 9.901], [8.46, 10.186, 6.01], [5.581, 5.548, 9.347], [4.902, 0.159, 7.289], [1.721, 10.057, 2.988], [9.015, 1.809, 7.2], [8.527, 0.538, 4.836], [1.255, 8.776, 6.409], [3.188, 0.427, 9.852], [1.117, 7.643, 5.704], [4.63, 8.347, 6.018], [1.648, 3.52, 4.431], [8.374, 8.764, 5.876], [5.886, 6.933, 9.247], [8.627, 1.478, 10.047], [2.334, 0.325, 1.737], [8.64, 0.415, 7.245], [6.442, 4.158, 1.561], [4.602, 1.197, 4.572], [4.974, 2.679, 8.091], [4.222, 7.441, 6.983], [7.431, 2.199, 9.6], [4.81, 2.102, 5.687], [10.029, 8.829, 0.931], [8.514, 1.945, 4.816]], "H": [[8.976, 1.797, 0.604], [10.126, 1.518, 1.996], [9.368, 0.248, 2.951], [2.224, 0.046, 3.874], [1.771, 1.247, 1.573], [7.981, 6.966, 6.964], [2.34, 3.507, 1.716], [4.717, 9.595, 3.961], [3.707, 4.556, 3.015], [0.678, 10.371, 3.086], [1.469, 8.367, 9.562], [1.373, 2.575, 4.926], [1.797, 8.805, 7.352], [0.835, 9.727, 6.079], [9.328, 5.253, 6.994], [5.389, 6.764, 1.598], [0.163, 2.745, 0.786]], "N": [[2.544, 4.511, 9.203], [8.605, 5.497, 4.59], [4.456, 3.067, 0.145], [8.089, 7.586, 2.899], [6.769, 4.802, 6.667], [3.353, 7.534, 3.11], [5.809, 6.116, 4.262]], "Si": [[9.995, 2.203, 8.714], [4.439, 8.012, 8.792], [7.401, 6.075, 3.418], [1.153, 3.595, 2.625], [7.542, 7.58, 9.709], [4.279, 7.779, 1.58], [1.057, 5.223, 8.618], [10.36, 5.784, 4.16], [1.933, 5.952, 6.251], [5.007, 4.769, 0.497], [3.463, 3.419, 3.954], [9.013, 8.413, 4.157], [2.807, 5.695, 0.118], [0.433, 6.134, 0.905], [5.613, 1.857, 9.613], [5.074, 10.003, 1.385], [8.584, 5.746, 0.203], [3.406, 3.055, 9.055], [7.232, 0.13, 2.343], [9.045, 3.877, 2.467], [8.224, 8.534, 1.378], [6.189, 4.214, 8.191], [1.636, 8.197, 2.991], [8.422, 4.561, 6.073], [5.356, 5.057, 5.665], [4.364, 7.147, 4.558], [4.676, 2.264, 1.702]]}}, "run_times": ["melt and quenches on learned NEPs in LAMMPS, and an anneal on PET-MAD-S 1.6, 6 runs (109 to 117 atoms): 5,105 to 5,823 s each on 4 vCPUs (AMD EPYC).", "r²SCAN+rVV10 relaxation in VASP, 6 runs (109 to 117 atoms): 266 to 662 s each on 16 vCPUs (AMD EPYC, Intel Xeon).", "r²SCAN response to a field in VASP, with no result, 2 runs: 74 to 75 s each on 16 vCPUs (AMD EPYC).", "r²SCAN+rVV10 elastic constants in VASP, 6 runs (109 to 117 atoms): 655 to 1,419 s each on 16 vCPUs (AMD EPYC).", "HSE06 levels in VASP, 4 runs (111 to 117 atoms): 63 to 109 s each on 16 vCPUs (AMD EPYC, Intel Xeon).", "r²SCAN optical spectrum in VASP, 4 runs (111 to 117 atoms): 293 to 510 s each on 16 vCPUs (AMD EPYC, Intel Xeon).", "r²SCAN response to a field in VASP, 2 runs (111 to 116 atoms): 1,230 to 2,796 s each on 16 vCPUs (AMD EPYC, Intel Xeon).", "r²SCAN+rVV10 force constants in VASP, 2 runs (111 to 116 atoms): 684 to 894 s each on 16 vCPUs (AMD EPYC)."]}